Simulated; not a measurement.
{"formula": "NaAg2HfF8", "space_group": "P2/m", "property": "effective masses", "method": {"name": "r²SCAN+rVV10 without spin–orbit coupling or phonons, as the bare bands' conductivity masses, averaged over each edge's carriers at 300 K", "program": "The DFT code and BoltzTraP2 26.3.1"}, "notes": ["A carrier's mass is the harmonic mean over directions.", "The distance to the next band is the least at one k-point, among the states within 0.1 eV of the edge.", "The moments are held in their order, which a real crystal may have lost at 300 K. Another order, even of nearly the same energy, can halve or double a heavy mass.", "Values are capped at 50 mₑ. A heavier mass is only rough, and the interpolation's noise can make it far too light.", "The remaining notes are on the crystal's structure and ground state.", "Without a U, the gap in r²SCAN+rVV10 of a compound with moments on an open d shell can be several times too narrow.", "r²SCAN+rVV10 can choose the wrong magnetic order, or give one to a crystal that really has none."], "caution": "Some of these results are doubtful; see the notes after them.", "structure": {"cell": {"a": 4.916, "b": 7.025, "c": 5.235, "beta": 95.62}, "sites": [["Na", "1a", 0, 0, 0], ["Ag", "2l", 0.5, 0.245, 0.5], ["Hf", "1b", 0, 0.5, 0], ["F", "2m", 0.3685, 0, 0.2696], ["F", "2n", 0.3524, 0.5, 0.2384], ["F", "4o", 0.1319, 0.2907, 0.7875]], "relaxed_in": "r²SCAN+rVV10", "starting_structure": "a calculated one from the Alexandria database"}, "values": {"electron_mass_mₑ": "over 50", "electron_masses_by_direction_mₑ": {"along b": 40, "at 18° from [101]": "over 50", "at 14° from [10−1]": "over 50"}, "electron_density_of_states_mass_mₑ": 28, "effective_density_of_conduction_states_at_300_K_per_cm3": 3.7e+21, "distance_to_the_next_conduction_band_of_its_spin_eV": 2.94, "hole_mass_mₑ": 43, "hole_masses_by_direction_mₑ": {"along b": 23, "along [101]": 40, "at 5° from [10−1]": "over 50"}, "hole_density_of_states_mass_mₑ": 23, "effective_density_of_valence_states_at_300_K_per_cm3": 2.7e+21, "distance_to_the_next_valence_band_of_its_spin_eV": 0.34}, "ground_state": {"method": "r²SCAN+rVV10", "program": "dft", "energy_above_hull_meV_per_atom": 94, "magnetic_order": "antiferromagnetic"}, "notes_on_the_results": {"notes": ["Electrons: 40.2 mₑ along b, 300 at 18° from [101] and 760 at 14° from [10−1], with a harmonic mean of 100. Their density-of-states mass, with all bands and valleys, is 27.7 mₑ. At the edge's own wavevector, the next band of its spin lies 4.34 eV higher. Among the states within 0.1 eV of the edge, that vertical distance falls to about 2.94 eV.", "Holes: 22.9 mₑ along b, 40.4 along [101] and 1800 at 5° from [10−1], with a harmonic mean of 43.4. Their density-of-states mass, with all bands and valleys, is 22.8 mₑ. At the edge's own wavevector, the next band of its spin lies 0.37 eV lower. Among the states within 0.1 eV of the edge, that vertical distance falls to about 0.34 eV.", "The gap of these bands, 0.54 eV, is well under HSE06's, 1.17, so their edges may be other states than the real ones, or have other shapes.", "The magnetic cell is twice as large as the crystal's primitive cell. That folds the bands, so the next band can be the same one, brought from another wavevector.", "The remaining notes are on the crystal's structure and ground state.", "The crystal's relaxation moved far from the starting structure."], "on_the_method": {"known_error": "We have no test on magnets or on bands as narrow as its electrons' and holes', whose masses depend strongly on the functional, and whose real carriers often hop as small polarons."}}, "run_times": {"this_property": ["r²SCAN+rVV10 single point with band energies, 5 runs (24 atoms, 128 k-points, spin-polarised): from 30 s (bands at 1 k-point) to 2.3 min (bands at 320 k-points) on 16 vCPUs (Intel Xeon), summing to 6.2 min.", "BoltzTraP2, band interpolation and Boltzmann transport (24 atoms, 10 bands, 82 irreducible k-points): 3 s on 4 vCPUs (AMD EPYC).", "Together these used 99 vCPU-minutes."]}}